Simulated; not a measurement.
{"formula": "RbAgSnBr4", "space_group": "P2_1/m", "property": "Bader charges", "method": {"name": "r²SCAN+rVV10, with Bader's analysis of the density", "program": "our DFT code", "known_error": "In our tests on over 100 crystals, our DFT code's and VASP's mean charges of an element differed by 0.01 e in the median, and by about 0.3 e at most, in perchlorates, where our DFT code's match a calculation with all the electrons."}, "notes": ["A Bader charge is not an oxidation state: in a salt it's usually smaller, and in an alloy it also counts how the atoms share the space.", "Our own script averages the atoms' charges, and gives any maximum of the density on a bond between two like atoms of a non-metal or metalloid to those atoms.", "The values leave out spin–orbit coupling.", "The remaining notes are on the crystal's structure and ground state.", "r²SCAN+rVV10 puts Cu's and Ag's filled d levels too high, so such a compound's gap is typically 1 to 2 eV too narrow, and can close."], "caution": "The crystal's structure or ground state is in some doubt; see the notes after the results.", "values": {"mean_charges_e": {"Rb": 0.85, "Ag": 0.44, "Sn": 1.19, "Br": -0.62}, "mean_basin_volumes_Å3": {"Rb": 28.8, "Ag": 22.0, "Sn": 25.4, "Br": 37.2}}, "structure": {"cell": {"a": 7.017, "b": 7.141, "c": 9.475, "beta": 108.8}, "sites": [["Rb", "2e", 0.2111, 0.25, 0.0568], ["Ag", "2e", 0.7408, 0.25, 0.6635], ["Sn", "2e", 0.2507, 0.25, 0.6088], ["Br", "2e", 0.5391, 0.25, 0.3847], ["Br", "2e", 0.5771, 0.25, 0.8813], ["Br", "4f", 0.0481, 0.5081, 0.7303]], "relaxed_in": "r²SCAN+rVV10", "starting_structure": "a calculated one from the Alexandria database"}, "ground_state": {"method": "r²SCAN+rVV10", "program": "our DFT code", "energy_above_hull_meV_per_atom": 79, "magnetic_order": "none"}, "notes_on_the_results": {"notes": ["The remaining notes are on the crystal's structure and ground state.", "The crystal's relaxation moved far from the starting structure.", "Started from a learned potential's guess instead, DFT relaxes the crystal into another form, with space group P2_1/m and 32.04 Å³ per atom, which is 22 meV per atom lower, and which the energy above the hull doesn't count."]}, "run_times": {"this_property": ["Our DFT code, r²SCAN+rVV10 single point with Bader charges (14 atoms, 90 k-points): 18 s on 16 vCPUs (Intel Xeon)."]}}